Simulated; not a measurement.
{"formula": "BaMgRhIn2", "space_group": "P4/mmm", "property": "plasma frequency and Fermi velocity", "method": {"name": "r²SCAN", "program": "The DFT code and BoltzTraP2 26.3.1", "known_error": "In our tests on 28 metals, its plasma frequencies missed the measured ones by 13% in the median and were mostly too high, most of all in the magnets Fe and FeSn, at 1.7 and 2.6 times the measured."}, "notes": ["BoltzTraP2 interpolated the bands from 945 irreducible k-points. The sums over the Fermi surface are at 300 K, without spin–orbit coupling. The plasma frequency is Drude's, unscreened. All electrons are taken to have one mean free path λ, which isn't calculated. Correlations that make electrons heavier are left out.", "These are the figures of the magnetic order that is given, and can change much with that order."], "caution": "The crystal's structure or ground state is in some doubt; see the notes after the results.", "values": {"plasma_frequency_eV": 2.73, "rms_fermi_velocity_1e5_m_per_s": 3.96, "resistivity_times_mean_free_path_1e-16_ohm_m2": 29.7, "lowest_plasma_frequency_eV": 2.73, "highest_plasma_frequency_eV": 2.74, "resistivity_times_mean_free_path_along_best_axis_1e-16_ohm_m2": 29.7, "resistivity_times_mean_free_path_along_worst_axis_1e-16_ohm_m2": 29.8, "spin_polarisation_of_current_percent": 25}, "structure": {"cell": {"a": 5.178, "c": 5.085}, "sites": [["Ba", "1a", 0, 0, 0], ["Mg", "1c", 0.5, 0.5, 0], ["Rh", "1d", 0.5, 0.5, 0.5], ["In", "2e", 0, 0.5, 0.5]], "relaxed_in": "r²SCAN", "starting_structure": "a calculated one from the Alexandria database"}, "ground_state": {"method": "r²SCAN", "program": "dft", "energy_above_hull_meV_per_atom": 80, "magnetic_order": "ferromagnetic"}, "notes_on_the_results": {"notes": ["The plasma frequency is 2.73 eV in the ab plane and 2.74 along c, with a root mean square of 2.73.", "The resistivity times λ is 29.7 × 10⁻¹⁶ Ω m² in the ab plane and 29.8 along c, with a harmonic mean of 29.7.", "The mean plasma frequency is 2.16 eV for the majority spin and 1.68 eV for the minority spin, which add in squares. In these sums the two spins have 0.19 and 0.30 states per eV and atom, with root-mean-square velocities of 5.01 and 3.11 × 10⁵ m/s. With one relaxation time, the current's spin polarisation is 25%, in favour of the majority spin.", "The remaining notes are on the crystal's structure and ground state.", "DFT often gives a metal weak moments that the real one lacks, so this one's may not be real."]}, "run_times": {"this_property": ["r²SCAN single point with band energies (5 atoms, 640 k-points, bands at 70 k-points, spin-polarised): 33 s on 4 vCPUs (AMD EPYC).", "r²SCAN single point with band energies, 6 runs (5 atoms, 640 k-points, spin-polarised): from 14 s (bands at 150 k-points) to 25 s (bands at 945 k-points) on 16 vCPUs (AMD EPYC), summing to 1.8 min.", "BoltzTraP2, band interpolation and Boltzmann transport, 4 runs (5 atoms, 7 bands): from 4 s (70 irreducible k-points) to 13 s (945 irreducible k-points) on 4 vCPUs (AMD EPYC), summing to 32 s.", "Together these used 33 vCPU-minutes."]}}